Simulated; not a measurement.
{"formula": "Ba3Ag4Ge2", "space_group": "C2/m", "property": "orbital make-up of the electronic states", "method": {"name": "r²SCAN, with Löwdin's projections of the states", "program": "our DFT code", "known_error": "In our tests on 61 crystals, our DFT code and VASP agreed within 0.05 eV on a centre and 1 point on a share nine times in ten, but another choice of orbitals often changes a share by 10 to 60% of itself, and typically moves a centre by 0.1 eV, or by 0.3 for an early metal's d and 0.7 for a metal's p."}, "notes": ["Our DFT code projects the states on free atoms' orbitals, made orthogonal by Löwdin's method, and our own script averages over energy, so counts and shares are approximate.", "A shell's centre is the mean energy of the middle 80% of its filled states, over all its element's atoms, and its marks are the means around their 10% and 90% points. Its count includes its share of the bonds, so a formally empty shell has one too.", "Energies are from the Fermi level, and states are counted down to −12 eV, or −17 for Ba 5p, Ge 4s and Ge 4p. A shell may have gaps between its marks, so its centre is a mean and needn't be a level. Weight in a distant band can pull a mark far out, and the centre too.", "Densities of states are of both spins, and are converged to about 5%, except beside narrow peaks and in dips. Those at the Fermi level are averaged over about 0.1 eV, so beside a steep edge they take in its tail.", "The rest of the states lies in shells that aren't named, such as most elements' outer s, or in no orbital, as between the atoms. Most metals' empty p shells aren't projected on, so their neighbours' counts and shares take in part of that weight.", "The empty d shell of Ba is projected on for the shares, and not for the counts.", "The d shell of Ba is wide enough to take in part of the neighbours' states, so its weight at the Fermi level can be too high.", "These states are calculated without spin–orbit coupling, which would split Ba 5p."], "structure": {"cell": {"a": 12.311, "b": 4.678, "c": 9.31, "beta": 99.77}, "sites": [["Ba", "2a", 0, 0, 0], ["Ba", "4i", 0.3274, 0, 0.336], ["Ag", "4i", 0.0548, 0, 0.3784], ["Ag", "4i", 0.2839, 0, 0.9332], ["Ge", "4i", 0.3991, 0, 0.714]], "relaxed_in": "r²SCAN", "starting_structure": "a calculated one from the Alexandria database"}, "values": {"filled_shells": {"Ba 5p": {"electrons_per_atom": 6.0, "centre_eV": -13.72, "lower_mark_eV": -13.9, "upper_mark_eV": -13.6}, "Ag 4d": {"electrons_per_atom": 9.9, "centre_eV": -4.78, "lower_mark_eV": -5.3, "upper_mark_eV": -4.1}, "Ge 4s": {"electrons_per_atom": 1.7, "centre_eV": -7.88, "lower_mark_eV": -8.5, "upper_mark_eV": -3.2}, "Ge 4p": {"electrons_per_atom": 3.8, "centre_eV": -1.43, "lower_mark_eV": -4.7, "upper_mark_eV": -0.2}}, "states_at_the_fermi_level_per_eV_per_atom": 0.49, "mean_states_per_eV_per_atom_in_ranges_from_the_fermi_level": {"−1.5 to 0 eV": 0.56, "−0.3 to 0 eV": 0.75, "0 to 0.3 eV": 0.35, "0 to 1.5 eV": 0.52}, "shares_at_the_fermi_level_percent": {"Ge 4p": 50, "Ba 5d": 25, "Ag 4d": 5, "Ge 4s": 1, "the rest": 19}, "states_at_the_fermi_level_per_eV_per_atom_of_its_element": {"Ba 5d": 0.37, "Ag 4d": 0.058, "Ge 4s": 0.023, "Ge 4p": 1.1}}, "ground_state": {"method": "r²SCAN", "program": "our DFT code", "energy_above_hull_meV_per_atom": 47, "magnetic_order": "none"}, "notes_on_the_results": {"notes": ["Within 1.5 eV of the Fermi level the density of states, per eV and atom and averaged over about 0.1 eV, is highest (1.00) at −0.30 eV. It stays above half of that from −0.83 to −0.03 eV. Within 1.5 eV of the Fermi level it is lowest (0.27) at −1.25 eV."]}, "run_times": {"this_property": ["Our DFT code, r²SCAN single point with density of states, 2 runs (9 atoms, 256 k-points, 1,575-point k-mesh for the density of states): 44 s each on 16 vCPUs (AMD EPYC).", "Of these, the runs added for the analysis of the shells (methods run: r²SCAN) used 12 vCPU-minutes.", "Of these, the runs added for the analysis of the Fermi level (methods run: r²SCAN) used 12 vCPU-minutes.", "A calculation may also rest on runs that weren't added for it."]}}